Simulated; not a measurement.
{"formula": "RbCoNbS3", "space_group": "P2_1/m", "property": "electric field gradients and quadrupole couplings", "method": {"name": "r²SCAN", "program": "dft", "known_error": "In our tests on 74 crystals, none a known magnet or with a U, 83 quadrupole couplings lay typically 10% from the measured ones, but small ones can be far off, and in four salts with nearly degenerate d orbitals Fe's Mössbauer splittings were mostly 1.6 to 3 times too large."}, "notes": ["The gradients are for atoms at rest. Vzz is the tensor's principal value of largest size. A coupling is the size of eQVzz/h, for the isotope's tabulated quadrupole moment Q (Stone, IAEA, INDC(NDS)-0833, 2021). A site's number counts its element's sites in the structure's order.", "The gradients are those of the magnetic state, whose order, uneven filling of the orbitals or slight distortion can give a site a gradient or an asymmetry that the structure's symmetry forbids. Where it makes a site's atoms differ, the largest is given. An NQR line leaves out the hyperfine field of that order, which would split it.", "The remaining notes are on the crystal's structure and ground state.", "r²SCAN can give a metal moments that are too large, or that the real one lacks, and can choose the wrong order.", "r²SCAN puts the magnetic metals Cr, Fe and Co too low in energy beside many of their compounds, so this crystal's energy above the hull may be too high."], "caution": "Some of these results are doubtful; see the notes after them.", "structure": {"cell": {"a": 8.702, "b": 3.56, "c": 9.372, "beta": 116.22}, "sites": [["Rb", "2e", 0.2387, 0.25, 0.2554], ["Co", "2e", 0.0856, 0.25, 0.6074], ["Nb", "2e", 0.6984, 0.25, 0.1711], ["S", "2e", 0.1192, 0.25, 0.858], ["S", "2e", 0.5261, 0.25, 0.8624], ["S", "2e", 0.7902, 0.25, 0.4549]], "relaxed_in": "r²SCAN", "starting_structure": "a calculated one from the Alexandria database"}, "values": {"sites": {"Rb": {"Vzz_1e21_V_per_m2": -5.68, "asymmetry": 0.53, "isotope": "87Rb", "quadrupole_coupling_size_MHz": 18.3, "highest_NQR_line_MHz": 9.59}, "Co": {"Vzz_1e21_V_per_m2": 3.74, "asymmetry": 0.69, "isotope": "59Co", "quadrupole_coupling_size_MHz": 38.0, "highest_NQR_line_MHz": 7.73}, "Nb": {"Vzz_1e21_V_per_m2": -6.44, "asymmetry": 0.34, "Vzz_axis": "at 23° to its shortest bond (to S)", "isotope": "93Nb", "quadrupole_coupling_size_MHz": 49.8, "highest_NQR_line_MHz": 8.22}, "S1": {"Vzz_1e21_V_per_m2": 3.36, "asymmetry": 0.68, "isotope": "33S", "quadrupole_coupling_size_MHz": 5.63, "highest_NQR_line_MHz": 3.03}, "S2": {"Vzz_1e21_V_per_m2": -2.88, "asymmetry": 0.11, "isotope": "33S", "quadrupole_coupling_size_MHz": 4.83, "highest_NQR_line_MHz": 2.42}, "S3": {"Vzz_1e21_V_per_m2": -4.87, "asymmetry": 0.02, "isotope": "33S", "quadrupole_coupling_size_MHz": 8.18, "highest_NQR_line_MHz": 4.09}}}, "ground_state": {"method": "r²SCAN", "program": "dft", "energy_above_hull_meV_per_atom": 30, "magnetic_order": "antiferromagnetic"}, "notes_on_the_results": {"notes": ["By Löwdin's projections, Nb's d orbitals hold 3.99 electrons, and dxy + dx²−y² − (dxz + dyz)/2 − dz² is −0.27, with z along the axis of Vzz. These counts move charge from anions to cations, so they compare only between sites with like neighbours, and to about 0.03 electron. A positive imbalance makes Vzz more positive, but uneven p orbitals, which aren't counted, often outweigh it.", "At Rb, Co, S1, S2 and S3, a coarser mesh of k-points may change the gradient by up to a quarter, or by 0.04 × 10²¹ V/m² where it is small.", "The remaining notes are on the crystal's structure and ground state.", "The ground state's bands, in r²SCAN, touch or overlap only slightly, and that functional can close a real gap."]}, "run_times": {"this_property": ["r²SCAN single point with electric field gradients, 2 runs (24 atoms, spin-polarised): 3.0 min (168 k-points) and 6.1 min (360 k-points) on 16 vCPUs (Intel Xeon).", "r²SCAN single point (24 atoms, 240 k-points, spin-polarised): 5.5 min on 16 vCPUs (Intel Xeon).", "Together these used 3.9 vCPU-hours."]}}